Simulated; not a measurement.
{"film": "amorphous Ga–Zn oxide (Ga:Zn = 5:1)", "defect": "two H in an oxygen vacancy", "method": "Plane-wave PAW DFT in VASP 6.6.1, with the potentials In_d, Ga_d_GW, Zn, O and H, at 450 eV, in a periodic amorphous cell of about 72 metal atoms, made self-consistent at the one k-point (¼, ¼, ¼). Each run begins with a rough one in PBEsol, which in a charged cell gives a BRMIX warning, as it starts from neutral atoms. Every run is a single point at a structure that r²SCAN relaxed in our DFT code, in a cell that a learned potential had quenched. A defect's structure is a minimum from a search about one site. It needn't be the lowest there, nor its charge the stable one. The cell has one defect for about 100 O, and a uniform background cancels any charge. Its O are matched to the perfect film's by the least movement, which also names any vacant site, and a distance from the defect is from the nearest of that site and its H. r²SCAN and LAK are meta-GGAs, and HSE06 is a screened hybrid. A hyperfine coupling, as ESR or ENDOR sees it, is between the cell's one unpaired electron and a nucleus, with the atoms at rest, scalar relativity and no spin–orbit coupling. It has an isotropic (Fermi contact) part and a dipolar one, and its principal values include both. The core's polarisation is included for O, and left out for the metals. The nuclear g-factors are 5.586 for ¹H, −0.758 for ¹⁷O, 1.231 for ¹¹⁵In, 1.344 for ⁶⁹Ga and 0.350 for ⁶⁷Zn, from PySCF's table. An atom's spin is that within its own sphere, so the atoms' spins add up to less than one, and H's small sphere holds only about 37% of a neutral H atom's. The spread is the share of the atoms over which the spin lies, by the participation ratio of their spins' sizes. The pattern's standard deviation is that in field of all the ESR lines together, resolved splittings included, from the couplings of all the cell's In, Ga and H, taken as those isotopes, over all directions, at a g of 2 and in a much greater field. It isn't one line's width, and where one nucleus gives most of it, ESR may see separate lines. In, Ga and Zn count as bonded to O within 2.65, 2.35 and 2.5 Å, and to H within 2.45, 2.2 and 2.25, and H to O within 1.3. Sites with no such form, which can be most of them, give no value. Two sites that lead to one form count once, and a quantity is over those that have it in all its methods.", "film's_making": "The film is modelled by 8 cubic, periodic and stoichiometric cells of 174 atoms, with no surface and no hydrogen of their own. A learned potential cooled each from a melt, at 10 K/ps from 1,900 to 700 K, at no pressure. r²SCAN relaxed the cells to zero pressure, though a cube keeps a shear stress of about 1 GPa, and aged them: it put a vacancy (neutral, and +2) or a proton at each O, or a hydride beside each metal atom, relaxed, undid that and relaxed again, and kept any form that was over 0.04 eV lower with no O–O or metal–metal bond. A wider search can still find lower ones. A sputtered or ALD film isn't made so, and its structure may differ.", "known_errors": "Such a form is almost never the stable one, and many sites have none. Of about 2,100, 99% lay over the mean of the two neighbouring charges in HSE06, and a neutral H atom by 1.7 to 3.2 eV. In eight small radicals in r²SCAN, each element's largest principal values were on average within 3% of those of PySCF with all electrons. In another, whose spin lies in a p orbital of O, r²SCAN's isotropic part there was 50% too large, and HSE06's 4%. At a Zn with spin in its d shell, the core's term that is left out can exceed the isotropic coupling. In six defects' cells in r²SCAN, four k-points moved the largest isotropic coupling by at most 3%, though in three the gap closed, so a larger cell, which wasn't tried, might not hold the electron so. LAK's and HSE06's values are at r²SCAN's structure, and would differ at their own. No second code has repeated a film.", "lab_check": "Against the largest principal values at ten nuclei, of interstitial Zn in ZnSe, H in CaF₂, muonium in MgO and the radicals ZnH, GaO and InO, HSE06's median miss was 5%, with eight within 30%, which passes our bars of 15% and three quarters. r²SCAN's was 5%, and LAK's 6%. But the only Ga and In among them, in GaO and InO, were 46 and 68% too small in HSE06, 30 and 44% in r²SCAN, and 10 and 12% in LAK. We found no measured coupling of a vacancy, or in a film.", "summary_of": "Hyperfine couplings", "density_g/cm³": 5.2, "cells": 5, "¹H's isotropic coupling at an H that isn't a hydroxyl's at charge +1 (with a neutral H atom or a hole on O), in MHz": {"values": 6, "how_many_of_those_are_of_a_form_that": {"relaxes to another structure in HSE06": 2}, "mean": {"r²SCAN": 576, "LAK": 576, "HSE06": 596}, "standard_deviation": {"r²SCAN": 513, "LAK": 515, "HSE06": 535}, "least": {"r²SCAN": 6, "LAK": 4, "HSE06": 5}, "most": {"r²SCAN": 1272, "LAK": 1280, "HSE06": 1293}}}